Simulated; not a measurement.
{"formula": "ErZn2", "space_group": "Imma", "property": "Bader charges", "method": {"name": "r²SCAN, with Bader's analysis of the density", "program": "our DFT code", "known_error": "In our tests on ten compounds of lanthanides with 4f in the core, our DFT code's charge on the lanthanide was 0.03 to 0.08 e higher than VASP's, and no other element's differed by more."}, "notes": ["A Bader charge is not an oxidation state: in a salt it's usually smaller, and in an alloy it also counts how the atoms share the space.", "Our own script averages the atoms' charges, and gives any maximum of the density on a bond between two like atoms of a non-metal or metalloid to those atoms.", "Electrons between the atoms, as in an electride, count as an atom's unless the density has a maximum there.", "The remaining notes are on the crystal's structure and ground state.", "Er is calculated as trivalent, with its 4f electrons held in the core, so their moment and levels are left out. Its PAW file is pslibrary's, regenerated with an added f projector that was set by agreement with VASP."], "caution": "The crystal's structure or ground state is in some doubt; see the notes after the results.", "values": {"mean_charges_e": {"Er": 1.53, "Zn": -0.77}, "mean_basin_volumes_Å3": {"Er": 17.0, "Zn": 20.1}}, "structure": {"cell": {"a": 4.389, "b": 6.957, "c": 7.489}, "sites": [["Er", "4e", 0, 0.25, 0.0277], ["Zn", "8h", 0, 0.0415, 0.666]], "relaxed_in": "r²SCAN", "starting_structure": "a calculated one from the Materials Project"}, "ground_state": {"method": "r²SCAN", "program": "our DFT code", "energy_above_hull_meV_per_atom": 0, "magnetic_order_without_4f_moments": "none"}, "notes_on_the_results": {"notes": ["The remaining notes are on the crystal's structure and ground state.", "Learned potentials relaxed some other structures of this formula and put them higher, and DFT didn't calculate them, so one may still be lower."]}, "run_times": {"this_property": ["Our DFT code, r²SCAN single point with Bader charges (6 atoms, 768 k-points): 21 s on 4 vCPUs (AMD EPYC)."]}}